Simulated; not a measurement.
{"film": "amorphous silicon oxycarbide with 9% C and no H", "guest": "Os", "method": "Plane-wave PAW DFT in our DFT code, at Γ, in fixed periodic cells with one added atom of the guest. Many starts were proposed by a learned potential, and r²SCAN found every structure here, with a cutoff of 330 eV, coarse grids and a held total spin. Energies are single points at those structures, with a free spin and the program's search for lower electronic states, in r²SCAN, r²SCAN+rVV10 and PBEsol at 570 eV, and in HSE06 and DD-PBE0 at 510 eV. (The cutoffs are smooth, and the program's warnings quote their upper ends, 10% higher.) Another method may prefer another site, spin or path than r²SCAN's. DD-PBE0 is PBE0 with 1/ε∞ of exact exchange, here 0.39. A full shell with a wide gap was tested for a magnetic state only in r²SCAN. There is no spin–orbit coupling, and no thermal or zero-point term. A cell's highest filled and lowest empty Kohn–Sham levels are given where they lie at the guest, shifted for its images, which can put them outside the gap.", "cells": "The film is modelled by 5 periodic cells, with no surface, which were chosen from 12 for a low energy and a wide gap. Each was built from chosen groups, with no dangling bond, by Wooten, Winer and Weaire's bond switching on our own rough springs, at a chosen 2.3 g/cm³, so its chemistry is assumed, and a deposited film has more defects. The learned potential PET-MAD-S 1.6 then relaxed each, with or without a brief anneal, and kept whichever of 50 or more local disturbances lowered it, and r²SCAN+rVV10 relaxed it to zero stress. This record uses 3 of them.", "check_against_measurements": "We found no measured energy of solution or charge level to check these against. Ten ions' bonds in silica, two silicate glasses and As₂Se₃ were a mean of 3.7% from those in X-ray absorption, and mostly too long, which missed our mark of 3%. The measured ions have compensating charges nearby, which these lack, and six are in a glass of another composition.", "known_errors": "Cells scatter by a median 0.14 eV, and in 10 trials another seed's first search moved the stablest energy by a mean of 0.15 eV (each about 6% of a typical one), and at worst by 0.65 eV. In cells four times as large, 9 energies at charge +1 moved by a mean of 0.02 eV (about 1%), 16 at +2 by 0.10 eV (2%), and 10 at higher charges by 0.25 eV (5%), and at worst by 0.53 eV. About a tenth of charged sites have a potential that is centred away from the guest, and can be further off. VASP's r²SCAN, at the same structures, differed from 21 energies of solution by a mean of 0.04 eV (1.5%). A search twice as hard found a site over 0.1 eV lower for 16 of 81 charges, and ended that much higher for 3. Real films have rarer and deeper sites, and other defects, than a few small cells do, and their density may differ.", "film_alone": {"atoms_in_a_cell": {"Si": 42, "C": 10, "O": 64}, "density_g_per_cm3": 2.38, "r²SCAN_permittivity_at_Γ_as_a_median_of_three_cells": {"static": 4.67, "optical": 2.57}, "gap_at_Γ_eV": {"r²SCAN": 5.34, "r²SCAN+rVV10": 5.29, "PBEsol": 4.69, "HSE06": 6.15, "DD-PBE0": 8.11}}, "definitions": "An energy of solution is that of moving one atom from its own crystal (hcp Os, relaxed in each semilocal method on a dense mesh), or from the vacuum, to the lowest site found in a cell. Any electrons go to or from the middle of that method's gap. A real contact sets another Fermi level, and each eV higher adds the charge × 1 eV, so a negative energy needn't mean that the metal dissolves. A charge is the whole cell's, and needn't be the guest's oxidation state. Its images are corrected by Kumagai and Oba's scheme. Charges from −1 to +3 were tried. A learned potential relaxed over 100 starts in a cell, in its voids and its bonds, and at each charge r²SCAN relaxed the lowest few and some others. The guest replaces no atom, so a slow reaction with the film could end lower. A charge has values only if r²SCAN leaves no loose electron, hole or spin in the film in at least half of the cells, though the film's own bonds may take up or give a pair of electrons. A level under 0 or over the gap lies in a band. Two of the film's atoms count as bonded up to 0.33 Å over their covalent radii's sum, unless both are Si, Ge, B or P and they share two or more N, O or C neighbours. A bond is listed as broken or made only if their distance also changes by over 0.5 Å, and a metal's contacts with metals, Si or Ge aren't listed.", "stablest_charge_at_mid-gap": {"r²SCAN": "0", "r²SCAN+rVV10": "0", "PBEsol": "0", "HSE06": "0", "DD-PBE0": "0"}, "its_mean_energy_of_solution_eV": {"from_its_crystal": {"r²SCAN": 4.25, "r²SCAN+rVV10": 4.3, "PBEsol": 4.28}, "from_the_free_atom": {"r²SCAN": -3.84, "r²SCAN+rVV10": -4.26, "PBEsol": -5.18, "HSE06": -3.25, "DD-PBE0": -2.78}}, "references'_moments_μB": {"the_free_atom": 4.0}, "mean_charge_levels_over_the_valence_edge_eV": {"r²SCAN": {"+3/+2": -0.43, "+2/+1": 1.3, "+1/0": 1.95, "0/−1": 3.68}, "r²SCAN+rVV10": {"+3/+2": -0.43, "+2/+1": 1.27, "+1/0": 1.95, "0/−1": 3.69}, "PBEsol": {"+3/+2": -0.58, "+2/+1": 1.11, "+1/0": 1.6, "0/−1": 3.42}, "HSE06": {"+3/+2": -0.02, "+2/+1": 1.85, "+1/0": 2.48, "0/−1": 4.26}, "DD-PBE0": {"+3/+2": 0.9, "+2/+1": 2.87, "+1/0": 3.59, "0/−1": 5.37}}, "methods_agree_on": {"the_stablest_charge": true, "the_sign_from_its_crystal": true, "the_sign_from_the_free_atom": true}, "by_charge": {"−1": {"mean_from_its_crystal_eV": {"r²SCAN": 5.26, "r²SCAN+rVV10": 5.35, "PBEsol": 5.36}, "mean_from_the_free_atom_eV": {"r²SCAN": -2.83, "r²SCAN+rVV10": -3.21, "PBEsol": -4.11, "HSE06": -2.06, "DD-PBE0": -1.46}, "r²SCAN_lowest_sites": {"cell 1": {"from_its_crystal_eV": 5.29, "charge_correction_in_that_eV": 0.3, "film's_bonds_changed": {"broken": {"Si–C": 2}, "made": {"Si–Si": 1}}, "neighbours_Å": "C 2.11, Si 2.18, Si 2.31, O 2.33, O 2.59, C 2.69", "guest's_Bader_charge_e": -0.85, "cell's_moment_μB": 1.0, "guest's_Hirshfeld_moment_μB": 0.69, "highest_filled_level": {"over_the_film's_valence_edge_eV": 3.95, "share_on_the_guest": 0.49}, "lowest_empty_level": {"over_the_film's_valence_edge_eV": 5.52, "share_on_the_guest": 0.54}, "atoms_within_3.6_Å_of_the_guest_xyz": "C -1.81 0.91 0.56; Si 2.07 0.66 -0.16; Si 0.37 1.71 -1.52; O 2.02 -1.04 -0.51; O -1.03 -1.12 -2.09; Si -1.25 0.40 2.24; C 0.45 0.93 2.48; O -1.34 -1.27 2.17; O 2.09 1.69 -1.45; Si -1.61 2.67 0.28; Si -3.23 0.14 -0.21; O -0.23 1.29 -3.01; Si -0.25 -0.31 -3.27; O 0.61 -3.00 1.41; O -3.04 -1.49 -0.48; O 3.14 1.07 0.97; Si 0.50 2.72 2.20; Si 2.23 -2.54 -1.19; C -0.38 3.40 -1.09; O 1.31 -0.74 -3.27"}, "cell 2": {"from_its_crystal_eV": 6.06, "charge_correction_in_that_eV": 0.33, "film's_bonds_changed": {"broken": {"Si–O": 1, "Si–C": 2}, "made": {"Si–O": 1}}, "neighbours_Å": "O 2.02, C 2.20, Si 2.20, Si 2.32, C 2.40, O 2.65", "guest's_Bader_charge_e": -0.72, "cell's_moment_μB": 1.0, "guest's_Hirshfeld_moment_μB": 0.54, "highest_filled_level": {"over_the_film's_valence_edge_eV": 3.55, "share_on_the_guest": 0.39}, "lowest_empty_level": {"over_the_film's_valence_edge_eV": 4.69, "share_on_the_guest": 0.42}, "atoms_within_3.6_Å_of_the_guest_xyz": "O 0.14 1.38 1.46; C 0.55 -1.83 -1.10; Si -1.05 -0.04 -1.94; Si 1.16 1.41 -1.43; C -2.27 0.24 0.73; Si -1.41 1.77 1.26; O 2.47 -0.62 0.74; Si 2.25 -1.24 -0.81; Si -0.12 -2.94 0.16; C -0.29 1.53 -2.62; O -1.68 -2.66 0.60; Si -2.79 -1.51 0.95; C 2.63 0.21 -2.10; O 0.63 -2.91 1.60; O -2.65 0.84 -1.98; C -1.68 3.08 -0.24; Si -3.47 0.27 -0.62; Si -1.85 2.33 -1.96"}, "cell 3": {"from_its_crystal_eV": 4.43, "charge_correction_in_that_eV": 0.32, "film's_bonds_changed": {"broken": {"Si–C": 3}}, "neighbours_Å": "C 1.97, C 2.08, Si 2.17, Si 2.39, Si 2.41", "guest's_Bader_charge_e": -0.81, "cell's_moment_μB": 1.0, "guest's_Hirshfeld_moment_μB": 0.25, "highest_filled_level": {"over_the_film's_valence_edge_eV": 3.18, "share_on_the_guest": 0.24}, "lowest_empty_level": {"over_the_film's_valence_edge_eV": 4.14, "share_on_the_guest": 0.26}, "atoms_within_3.6_Å_of_the_guest_xyz": "C -0.77 1.38 -1.17; C 1.39 -0.01 1.54; Si 1.74 0.16 -1.28; Si -1.81 -1.12 -1.08; Si 0.71 -1.91 1.29; Si 0.42 1.29 2.37; Si -0.98 2.74 0.07; O -1.14 0.85 2.71; O 2.44 1.61 -0.98; C 0.49 2.80 1.25; O -2.17 -1.75 1.86; Si 2.18 2.59 0.41; O -1.95 -0.83 -2.69; O -1.65 -2.73 -1.28; O -3.30 -0.99 -0.34; O 2.44 -0.89 -2.30; Si -0.65 1.65 -2.99; O 0.12 -1.93 2.91; O 2.31 -2.36 1.28"}}}, "0": {"mean_from_its_crystal_eV": {"r²SCAN": 4.25, "r²SCAN+rVV10": 4.3, "PBEsol": 4.28}, "mean_from_the_free_atom_eV": {"r²SCAN": -3.84, "r²SCAN+rVV10": -4.26, "PBEsol": -5.18, "HSE06": -3.25, "DD-PBE0": -2.78}, "r²SCAN_lowest_sites": {"cell 1": {"from_its_crystal_eV": 3.87, "film's_bonds_changed": {"broken": {"Si–C": 2}, "made": {"Si–Si": 1}}, "neighbours_Å": "C 2.09, Si 2.22, C 2.36, O 2.37, O 2.38, Si 2.39, Si 2.53", "guest's_Bader_charge_e": -0.5, "cell's_moment_μB": 0, "highest_filled_level": {"over_the_film's_valence_edge_eV": 1.77, "share_on_the_guest": 0.65}, "lowest_empty_level": {"over_the_film's_valence_edge_eV": 4.5, "share_on_the_guest": 0.48}, "atoms_within_3.6_Å_of_the_guest_xyz": "C -1.81 0.96 0.41; Si 2.12 0.62 -0.25; C 0.42 0.91 2.13; O -0.93 -0.97 -1.95; O 2.06 -1.05 -0.56; Si 0.41 1.78 -1.54; Si -1.33 0.45 2.10; O -1.34 -1.22 2.04; O 2.10 1.69 -1.50; Si -1.63 2.73 0.15; Si -3.25 0.18 -0.33; Si -0.18 -0.27 -3.26; O -0.19 1.32 -3.01; O 0.60 -2.96 1.30; O -3.05 -1.45 -0.55; O 3.16 1.06 0.89; Si 0.50 2.75 2.02; Si -2.30 -1.97 -1.88; Si -0.79 -2.73 2.16; O 1.37 -0.69 -3.23"}, "cell 2": {"from_its_crystal_eV": 4.99, "film's_bonds_changed": {"broken": {"Si–O": 1, "Si–C": 2}, "made": {"Si–O": 1}}, "neighbours_Å": "O 1.99, C 2.25, C 2.25, Si 2.27, O 2.28, Si 2.38", "guest's_Bader_charge_e": -0.35, "cell's_moment_μB": 0, "highest_filled_level": {"over_the_film's_valence_edge_eV": 2.05, "share_on_the_guest": 0.53}, "lowest_empty_level": {"over_the_film's_valence_edge_eV": 3.98, "share_on_the_guest": 0.37}, "atoms_within_3.6_Å_of_the_guest_xyz": "O 0.05 1.36 1.45; C -2.19 0.19 0.48; C 0.47 -1.81 -1.26; Si -1.08 -0.09 -2.00; O 2.18 -0.46 0.48; Si 1.07 1.45 -1.55; Si -1.47 1.77 1.14; Si 2.17 -1.26 -1.02; Si -0.19 -2.95 0.00; C -0.37 1.48 -2.71; O -1.75 -2.69 0.44; O 0.56 -2.87 1.44; Si -2.85 -1.54 0.81; C 2.52 0.22 -2.24; O -2.72 0.81 -2.11; C -1.76 3.07 -0.36"}, "cell 3": {"from_its_crystal_eV": 3.89, "film's_bonds_changed": {"broken": {"Si–O": 1, "Si–C": 3}, "made": {"Si–C": 1, "Si–O": 1}}, "neighbours_Å": "C 1.84, Si 2.23, Si 2.25, O 2.27, O 2.50, Si 2.56, O 2.57", "guest's_Bader_charge_e": -0.9, "cell's_moment_μB": 0, "highest_filled_level": {"over_the_film's_valence_edge_eV": 2.08, "share_on_the_guest": 0.56}, "lowest_empty_level": {"over_the_film's_valence_edge_eV": 3.38, "share_on_the_guest": 0.41}, "atoms_within_3.6_Å_of_the_guest_xyz": "C -1.59 -0.26 -0.88; Si 1.48 -0.26 -1.65; Si -0.22 2.12 -0.72; O -0.56 0.59 2.12; O -1.14 -1.84 1.24; Si -0.27 -1.02 2.33; O 1.28 -1.19 1.89; Si -2.46 -1.41 0.32; O -1.34 2.64 0.40; Si -1.45 1.98 1.88; O 1.26 2.81 -0.97; O 3.07 -0.04 -1.05; O 1.48 -1.79 -2.28; O -0.38 -3.22 -1.16; Si -2.29 -0.35 -2.55; O -0.93 2.58 -2.13; C 1.39 0.84 -3.18"}}}, "+1": {"mean_from_its_crystal_eV": {"r²SCAN": 4.96, "r²SCAN+rVV10": 4.99, "PBEsol": 5.03}, "mean_from_the_free_atom_eV": {"r²SCAN": -3.12, "r²SCAN+rVV10": -3.57, "PBEsol": -4.43, "HSE06": -2.65, "DD-PBE0": -2.32}, "r²SCAN_lowest_sites": {"cell 1": {"from_its_crystal_eV": 5.15, "charge_correction_in_that_eV": 0.32, "film's_bonds_changed": {"broken": {"Si–C": 2}}, "neighbours_Å": "C 2.04, Si 2.27, C 2.29, O 2.31, O 2.35, Si 2.50, Si 2.51", "guest's_Bader_charge_e": -0.08, "cell's_moment_μB": 1.0, "guest's_Hirshfeld_moment_μB": 0.76, "highest_filled_level": {"over_the_film's_valence_edge_eV": 0.06, "share_on_the_guest": 0.56}, "lowest_empty_level": {"over_the_film's_valence_edge_eV": 1.21, "share_on_the_guest": 0.63}, "atoms_within_3.6_Å_of_the_guest_xyz": "C -1.77 0.95 0.31; Si 2.15 0.65 -0.32; C 0.41 0.90 2.06; O 2.00 -1.01 -0.58; O -0.93 -0.95 -1.95; Si 0.43 1.86 -1.61; Si -1.35 0.44 2.07; O -1.37 -1.22 2.00; O 2.10 1.71 -1.55; Si -1.63 2.75 0.09; O 0.58 -2.94 1.26; Si -3.26 0.18 -0.38; O -0.22 1.33 -3.01; Si -0.18 -0.27 -3.28; O 3.14 1.08 0.85; O -3.06 -1.44 -0.59; Si 0.51 2.77 1.98; Si -0.81 -2.74 2.13; O 1.38 -0.64 -3.25; Si -2.31 -1.96 -1.92"}, "cell 2": {"from_its_crystal_eV": 5.14, "charge_correction_in_that_eV": 0.28, "film's_bonds_changed": {"broken": {"Si–C": 3}, "made": {"Si–O": 2}}, "neighbours_Å": "C 2.04, Si 2.15, C 2.18, C 2.19", "guest's_Bader_charge_e": -0.13, "cell's_moment_μB": 1.0, "guest's_Hirshfeld_moment_μB": 0.66, "highest_filled_level": {"over_the_film's_valence_edge_eV": 1.3, "share_on_the_guest": 0.45}, "lowest_empty_level": {"over_the_film's_valence_edge_eV": 2.54, "share_on_the_guest": 0.53}, "atoms_within_3.6_Å_of_the_guest_xyz": "C -1.90 -0.52 -0.53; Si -0.18 -0.61 2.05; C 0.05 2.04 0.78; C 1.12 -1.83 -0.43; O 2.85 0.47 -0.29; O -0.16 -0.85 -2.79; Si -1.69 -0.37 -2.39; Si 2.83 -1.18 -0.22; O 1.25 0.20 2.83; Si 0.60 -2.17 -2.17; Si 0.59 -3.01 0.87; Si 0.85 1.88 2.46; Si -1.79 2.51 0.93; O 0.73 -2.05 2.41; Si -2.53 -2.07 0.32; O 1.74 2.36 -1.58; Si 1.01 3.16 -0.37; O -1.39 -0.52 3.07; O -1.74 1.26 -2.70; Si -3.48 0.47 -0.26"}, "cell 3": {"from_its_crystal_eV": 4.61, "charge_correction_in_that_eV": 0.35, "film's_bonds_changed": {"broken": {"Si–O": 1, "Si–C": 3}, "made": {"Si–C": 1, "Si–O": 1}}, "neighbours_Å": "C 1.79, O 2.19, Si 2.29, Si 2.29, O 2.50, O 2.60", "guest's_Bader_charge_e": -0.53, "cell's_moment_μB": 1.0, "guest's_Hirshfeld_moment_μB": 0.69, "highest_filled_level": {"over_the_film's_valence_edge_eV": 0.21, "share_on_the_guest": 0.45}, "lowest_empty_level": {"over_the_film's_valence_edge_eV": 1.56, "share_on_the_guest": 0.55}, "atoms_within_3.6_Å_of_the_guest_xyz": "C -1.52 -0.31 -0.88; O -0.59 0.52 2.04; Si -0.31 2.15 -0.72; Si 1.51 -0.32 -1.70; O 1.23 -1.20 1.82; Si -0.31 -1.08 2.35; O -1.16 -1.95 1.27; Si -2.45 -1.49 0.37; O -1.42 2.59 0.42; Si -1.48 1.95 1.91; O 1.22 2.71 -0.93; O 3.05 -0.08 -1.04; O 1.42 -1.84 -2.26; O -0.41 -3.25 -1.13; Si -2.31 -0.42 -2.56; O -0.97 2.58 -2.14; C 1.37 0.80 -3.18"}}}, "+2": {"mean_from_its_crystal_eV": {"r²SCAN": 6.33, "r²SCAN+rVV10": 6.36, "PBEsol": 6.27}, "mean_from_the_free_atom_eV": {"r²SCAN": -1.75, "r²SCAN+rVV10": -2.2, "PBEsol": -3.19, "HSE06": -1.43, "DD-PBE0": -1.13}, "r²SCAN_lowest_sites": {"cell 1": {"from_its_crystal_eV": 6.78, "charge_correction_in_that_eV": 1.24, "film's_bonds_changed": {"broken": {"Si–C": 3}}, "neighbours_Å": "C 1.72, O 2.16, Si 2.35, Si 2.37, Si 2.42", "guest's_Bader_charge_e": -0.61, "cell's_moment_μB": 0, "lowest_empty_level": {"over_the_film's_valence_edge_eV": 1.13, "share_on_the_guest": 0.41}, "atoms_within_3.6_Å_of_the_guest_xyz": "C -1.34 0.71 -0.81; O 1.43 -0.58 1.50; Si -0.72 1.54 1.62; Si 1.17 1.08 -1.75; Si -1.89 -1.50 0.20; O 1.75 -0.46 -1.95; Si 0.19 -1.20 2.53; C -1.03 -2.31 1.60; O 0.40 2.70 1.43; C -0.45 0.48 3.13; O -3.02 -0.58 0.89; O 0.08 1.94 -2.56; Si 2.76 0.39 1.95; O -2.41 -2.11 -1.17; O -2.22 2.16 1.45; O 2.44 2.01 -1.49; O 3.43 0.90 0.57"}, "cell 2": {"from_its_crystal_eV": 6.47, "charge_correction_in_that_eV": 1.13, "film's_bonds_changed": {"broken": {"Si–C": 3}, "made": {"Si–O": 2}}, "neighbours_Å": "C 1.95, C 2.10, C 2.11, Si 2.17", "guest's_Bader_charge_e": 0.03, "cell's_moment_μB": 0, "highest_filled_level": {"over_the_film's_valence_edge_eV": -0.58, "share_on_the_guest": 0.54}, "lowest_empty_level": {"over_the_film's_valence_edge_eV": 1.14, "share_on_the_guest": 0.42}, "atoms_within_3.6_Å_of_the_guest_xyz": "C -1.81 -0.47 -0.56; C 0.20 1.95 0.76; C 1.23 -1.67 -0.40; Si -0.07 -0.57 2.09; O -0.04 -0.76 -2.79; Si -1.58 -0.30 -2.44; Si 0.73 -2.07 -2.17; O 1.36 0.23 2.81; O 3.08 0.55 -0.26; Si 0.71 -2.95 0.89; Si 2.98 -1.08 -0.20; Si -1.71 2.53 0.90; Si -2.42 -2.04 0.35; O 0.84 -2.00 2.42; Si 0.99 1.91 2.49; Si 1.14 3.13 -0.40; O -1.28 -0.45 3.09; O 1.87 2.34 -1.60; O -1.62 1.33 -2.71; Si -3.43 0.51 -0.27; C -1.07 -3.32 0.68"}, "cell 3": {"from_its_crystal_eV": 5.75, "charge_correction_in_that_eV": 1.22, "film's_bonds_changed": {"broken": {"Si–O": 1, "Si–C": 3}, "made": {"Si–O": 2}}, "neighbours_Å": "C 1.68, O 2.19, Si 2.28, Si 2.30, O 2.44, O 2.65", "guest's_Bader_charge_e": -0.47, "cell's_moment_μB": 0, "highest_filled_level": {"over_the_film's_valence_edge_eV": -0.89, "share_on_the_guest": 0.51}, "lowest_empty_level": {"over_the_film's_valence_edge_eV": 1.98, "share_on_the_guest": 0.38}, "atoms_within_3.6_Å_of_the_guest_xyz": "C -1.22 -0.18 -1.14; O -0.66 0.46 2.03; Si 1.50 -0.36 -1.68; Si -0.33 2.16 -0.71; O 1.12 -1.25 1.77; Si -0.40 -1.13 2.33; O -1.25 -1.98 1.24; O -1.48 2.55 0.41; Si -1.55 1.90 1.90; O 1.19 2.72 -0.94; O 3.03 -0.12 -1.02; O 1.36 -1.89 -2.22; O -1.01 2.51 -2.14; O -0.47 -3.31 -1.07; C 1.33 0.75 -3.16; Si -2.37 -0.50 -2.57"}}}, "+3": {"mean_from_its_crystal_eV": {"r²SCAN": 9.43, "r²SCAN+rVV10": 9.43, "PBEsol": 9.19}, "mean_from_the_free_atom_eV": {"r²SCAN": 1.34, "r²SCAN+rVV10": 0.87, "PBEsol": -0.27, "HSE06": 1.66, "DD-PBE0": 2.02}, "r²SCAN_lowest_sites": {"cell 1": {"from_its_crystal_eV": 10.3, "charge_correction_in_that_eV": 2.79, "film's_bonds_changed": {"broken": {"Si–C": 4}, "made": {"Si–O": 2}}, "neighbours_Å": "C 1.92, C 1.96, C 2.19, Si 2.36, Si 2.49", "guest's_Bader_charge_e": -0.01, "cell's_moment_μB": 1.0, "guest's_Hirshfeld_moment_μB": 0.32, "highest_filled_level": {"over_the_film's_valence_edge_eV": -1.09, "share_on_the_guest": 0.29}, "lowest_empty_level": {"over_the_film's_valence_edge_eV": -0.17, "share_on_the_guest": 0.33}, "atoms_within_3.6_Å_of_the_guest_xyz": "C 1.42 -0.34 1.25; C -0.98 1.69 0.14; C -1.06 -0.60 -1.82; Si -1.88 -1.11 0.91; Si 1.73 -1.04 -1.45; Si -1.40 1.24 -1.67; O 0.94 -2.39 -1.00; Si 2.24 1.33 1.57; Si -1.95 1.53 1.81; O -2.38 -0.02 1.99; O 2.75 1.79 0.13; O -1.55 -2.57 1.42; O 1.45 -0.75 -3.00; O -3.29 -1.00 -0.13; O -0.51 2.17 -2.62; Si 2.22 -1.95 1.88; Si -0.09 -1.17 -3.37; O 3.27 -1.04 -1.04"}, "cell 2": {"from_its_crystal_eV": 9.69, "charge_correction_in_that_eV": 2.57, "film's_bonds_changed": {"broken": {"Si–C": 3}, "made": {"Si–O": 2}}, "neighbours_Å": "C 1.98, C 2.05, C 2.10, Si 2.26, O 2.54", "guest's_Bader_charge_e": 0.34, "cell's_moment_μB": 1.0, "guest's_Hirshfeld_moment_μB": 0.65, "highest_filled_level": {"over_the_film's_valence_edge_eV": -1.71, "share_on_the_guest": 0.47}, "lowest_empty_level": {"over_the_film's_valence_edge_eV": -0.77, "share_on_the_guest": 0.54}, "atoms_within_3.6_Å_of_the_guest_xyz": "C -1.88 -0.52 -0.33; C 0.07 1.78 1.01; C 1.14 -1.76 -0.18; Si -0.08 -0.57 2.18; O -0.11 -0.77 -2.42; Si -1.71 -0.36 -2.21; O 2.95 0.47 -0.06; Si 0.65 -2.18 -1.95; Si 2.91 -1.16 0.03; O 1.74 2.23 -1.39; Si 1.04 3.02 -0.18; O 1.30 0.17 2.97; O -1.71 1.26 -2.47; Si -1.84 2.46 1.12; Si 0.61 -3.04 1.11; Si -2.53 -2.11 0.57; O 0.75 -2.03 2.57; O -1.33 -0.43 3.11; Si 0.92 1.85 2.77; Si -3.54 0.46 -0.06"}, "cell 3": {"from_its_crystal_eV": 8.3, "charge_correction_in_that_eV": 2.36, "film's_bonds_changed": {"broken": {"Si–C": 3}, "made": {"Si–O": 1}}, "neighbours_Å": "C 1.79, C 2.01, Si 2.45, Si 2.47, O 2.62", "guest's_Bader_charge_e": -0.02, "cell's_moment_μB": 1.0, "guest's_Hirshfeld_moment_μB": 0.67, "highest_filled_level": {"over_the_film's_valence_edge_eV": -1.54, "share_on_the_guest": 0.45}, "lowest_empty_level": {"over_the_film's_valence_edge_eV": -0.12, "share_on_the_guest": 0.54}, "atoms_within_3.6_Å_of_the_guest_xyz": "C 0.75 0.54 -1.53; C 1.72 -0.61 0.84; Si -1.29 -1.64 -1.29; Si -0.03 2.44 0.40; Si 2.45 -0.21 -0.87; O -0.19 0.39 2.58; Si 1.42 0.71 2.29; O -1.01 -2.03 1.67; C -1.73 2.32 1.22; Si -1.75 0.91 2.46; O -2.65 -1.68 -0.39; C 1.55 2.36 1.44; O -0.50 -3.02 -1.13; O -2.72 -0.20 1.80; Si -2.55 -1.71 1.25; O -2.41 1.72 -1.49; Si 1.81 -2.34 1.51; O -1.16 -1.31 -2.84; Si 0.56 1.23 -3.28; O 3.29 1.18 -0.71; O 0.03 3.51 -0.78"}}}}, "run_times": ["the guest's starting places, by geometry alone, 3 runs: 11 to 13 s each on 4 vCPUs (AMD EPYC 9755).", "relaxations with a learned potential, and not DFT, 30 runs (117 atoms): 4 to 20 s each on one shared H100.", "relaxations at each charge, in r²SCAN at the searches' cutoff, in our DFT code, 3 runs (117 atoms): 266 to 268 s each on one H100.", "single points in r²SCAN, then r²SCAN+rVV10, then PBEsol, with the search for lower states, in our DFT code, 18 runs (116 to 117 atoms): 46 to 358 s each on 8 vCPUs (AMD EPYC, AMD EPYC 9755).", "single points in HSE06, then DD-PBE0, with the search for lower states, in our DFT code, 3 runs (116 atoms): 15 to 24 s each on one H200.", "relaxations at each charge, in r²SCAN at the searches' cutoff, in our DFT code (117 atoms): 1,082 s on 4 vCPUs (AMD EPYC 9755).", "single points in HSE06, then DD-PBE0, with the search for lower states, in our DFT code, 15 runs (117 atoms): 26 to 84 s each on one H100.", "relaxations of the film with the guest taken out, in r²SCAN at the searches' cutoff, in our DFT code, 3 runs (116 atoms): 285 to 465 s each on 4 vCPUs (AMD EPYC 9755).", "single points in r²SCAN, with the search for lower states, in our DFT code (116 atoms): 209 s on 8 vCPUs (AMD EPYC 9755).", "the free atom in r²SCAN, in our DFT code (1 atoms): 30 s on 8 vCPUs (AMD EPYC).", "the free atom in r²SCAN+rVV10, in our DFT code (1 atoms): 38 s on 8 vCPUs (AMD EPYC).", "the free atom in PBEsol, in our DFT code (1 atoms): 22 s on 8 vCPUs (AMD EPYC).", "the free atom in HSE06, in our DFT code (1 atoms): 49 s on 8 vCPUs (AMD EPYC).", "the free atom in DD-PBE0, in our DFT code (1 atoms): 81 s on 8 vCPUs (AMD EPYC 9755).", "the guest's own crystal, relaxed in r²SCAN, in our DFT code (2 atoms): 19 s on 8 vCPUs (AMD EPYC).", "the guest's own crystal, relaxed in r²SCAN+rVV10, in our DFT code (2 atoms): 22 s on 8 vCPUs (AMD EPYC).", "the guest's own crystal, relaxed in PBEsol, in our DFT code (2 atoms): 13 s on 8 vCPUs (AMD EPYC)."]}